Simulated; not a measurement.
{"formula": "Na3POS3", "space_group": "Cmc2_1", "property": "band gap", "method": {"name": "HSE06, without phonons or spin–orbit coupling, but for the values that name the coupling", "program": "dft"}, "values": {"band_gap_eV": 4.08, "gap_type": "direct", "valence_top_at": "Γ", "conduction_bottom_at": "Γ", "least_direct_gap_eV": 4.08, "band_gap_with_spin_orbit_eV": 4.08}, "structure": {"cell": {"a": 9.51, "b": 11.568, "c": 5.89}, "sites": [["Na", "4a", 0, 0.1293, 0], ["Na", "8b", 0.202, 0.3825, 0.0459], ["P", "4a", 0, 0.2942, 0.4355], ["O", "4a", 0, 0.3033, 0.1765], ["S", "4a", 0, 0.1199, 0.5208], ["S", "8b", 0.1792, 0.3674, 0.5626]], "relaxed_in": "r²SCAN", "starting_structure": "a measured one from the Crystallography Open Database"}, "ground_state": {"method": "r²SCAN", "program": "dft", "energy_above_hull_meV_per_atom": 0, "band_gap_eV": 3.42, "magnetic_order": "none"}, "notes_on_the_results": {"notes": ["Spin–orbit coupling doesn't change the gap in r²SCAN on this structure, and so is taken not to change HSE06's."], "on_the_method": {"known_error": "In our tests on crystals other than halides to which it gave 4 to 6 eV, HSE06 missed 14 measured band gaps by 0.4 eV on average, nearly always too narrow, and 28 edges of absorption by as much, either way."}}, "run_times": {"this_property": ["HSE06 single point with band energies (16 atoms, 16 k-points, bands at 1 k-point): 19 s on 16 vCPUs (AMD EPYC).", "r²SCAN+SOC single point with band energies (16 atoms, 32 k-points, with a search for the band edges over many further k-points): 44 s on 16 vCPUs (AMD EPYC).", "Together these used 17 vCPU-minutes.", "Of these, the runs added for a study of the band edges with spin–orbit coupling (methods run: r²SCAN+SOC) used 12 vCPU-minutes.", "A calculation may also rest on runs that weren't added for it."]}}